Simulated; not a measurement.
{"formula": "VMnRu2", "space_group": "P4/mmm", "property": "magnetocrystalline anisotropy and orbital moments", "method": {"name": "r²SCAN with spin–orbit coupling, in the projected form, by second variation, summed by tetrahedra", "program": "dft", "known_error": "On 20 ferromagnetic metals in our tests, given their measured structures and orders, it had the measured easy direction for 16 and the anisotropy constant within a factor of two for 10, but another order can reverse its sign. r²SCAN has no unique form for spins that can tilt. On 60 random magnets with small cells, in the DFT code but with smearing, older PAW data and coarser k-meshes, the spin–orbit part in its multicollinear form, which we trust less, differed from the projected form's by a median of 21%, and had the other sign for 6. In the projected form, second variation came within 10% of self-consistent runs for 56 of the 58 of those that had both."}, "notes": ["The anisotropy is for 0 K, and includes the dipolar energy. We haven't tested the orbital moments against measurements.", "The remaining notes are on the crystal's structure and ground state.", "r²SCAN can give a metal moments that are too large, or that the real one lacks, and can choose the wrong order."], "values": {"anisotropy_constant_MJ_per_m3": -0.39, "anisotropy_energy_meV_per_magnetic_atom": -0.13, "easy_plane_at_right_angles_to": "c", "direction_is_clear_of_the_k_point_error": true, "field_that_turns_it_out_of_the_plane_T": 1.2, "spin_magnetisation_T": 0.84, "orbital_moments_μB": {"spins along c": {"V": 0.007, "Mn": 0.025, "Ru": -0.01}, "spins along a": {"V": 0.004, "Mn": 0.028, "Ru": -0.018}}}, "structure": {"cell": {"a": 4.195, "c": 3.041}, "sites": [["V", "1a", 0, 0, 0], ["Mn", "1c", 0.5, 0.5, 0], ["Ru", "2e", 0, 0.5, 0.5]], "relaxed_in": "r²SCAN", "starting_structure": "a calculated one from the Open Quantum Materials Database"}, "ground_state": {"method": "r²SCAN", "program": "dft", "energy_above_hull_meV_per_atom": 8, "magnetic_order": "ferromagnetic"}, "notes_on_the_results": {"notes": ["Spin–orbit coupling is added to the collinear state by second variation. In r²SCAN the spin moments within atomic spheres are V 0.22, Mn 3.51, Ru 0.05 μB.", "The spins lie in the plane at right angles to c. Along c they cost 0.130 meV per magnetic atom more, so K = −0.388 MJ/m³, to within about 0.049 from the k-points and how they are summed.", "In meV per magnetic atom, the energy along a less that along c is made of −0.169 from spin–orbit coupling in second variation with smearing, −0.003 from removing the smearing and +0.042 from the dipolar fields between the atoms (without a sample's shape). Half the change in each element's spin–orbit energy is V −0.020, Mn +0.162, Ru −0.297. That splits what two elements cause together equally between them, and would add up to the first part if second order were exact.", "Orbital moments are means over a site's atoms, projected on orthogonalised (Löwdin) atomic orbitals, in second variation, and positive where parallel to the atom's spin.", "As a magnet it has no easy axis, and so no magnetic hardness.", "The dipolar part is summed over the spin density of the run without spin–orbit coupling. It leaves out each atom's field on itself, taking an atom to be all the points that lie nearest to it.", "In its projected form, r²SCAN sees the spin density only along the direction that is being tested, so a tilt of the spins away from that direction has no exchange field.", "The finest k-mesh has 5,488 points. The directions' energies are summed on it by tetrahedra, which have no smearing but converge more slowly with the k-mesh. The density, the spin and orbital moments and the elements' shares have a Gaussian smearing of 0.1 eV. The PAW data and the cutoff, of 528 eV, are the defaults of the DFT code.", "The remaining notes are on the crystal's structure and ground state.", "The crystal lies 8 meV per atom above another structure of this formula, one from the Materials Project in space group Fm-3m."]}, "run_times": {"this_property": ["r²SCAN single point (4 atoms, 686 k-points, spin-polarised): 9 s on 4 vCPUs (Intel Xeon).", "NumPy and SciPy, dipolar sum over the spin density: 1 s on 4 vCPUs (Intel Xeon).", "r²SCAN single point with force-theorem magnetic anisotropy, continued from the converged state (4 atoms, 686 k-points, 5,488-point k-mesh for the non-self-consistent bands, spin-polarised): 59 s on 4 vCPUs (Intel Xeon).", "Together these used 4.6 vCPU-minutes."]}}